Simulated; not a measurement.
{"material": "amorphous Sc₀.₅Y₀.₅O₁.₀₉N₀.₂₇ on GaN", "family": "amorphous insulators on GaN and silicon carbide", "design": {"channel": "GaN", "host": "Y", "guest": "Sc", "share": 0.5, "nitrogen": 0.2}, "what": "band alignment of amorphous Sc₀.₅Y₀.₅O₁.₀₉N₀.₂₇ on GaN(0001)", "method": "The line-up is the mean of 10 stacks in r²SCAN, and the insulator's edges are the median of 6 vibrating cells in dielectric-dependent PBE0. All were quenched with the learned potential PET-MAD. The channel's edges are HSE06's, with spin–orbit coupling. The code is our DFT code, but for the channel's lattice and spin–orbit shift and the permittivity, which are VASP's. The interfaces are abrupt, with no interlayer. A stack has a gap if r²SCAN gives it over 0.3 eV at its one k-point. The others are averaged in, and the barriers are unsound if they are the majority. The optical permittivity is from r²SCAN in VASP.", "check_against_measurements": {"summary": "Barriers for holes were compared with 18 photoemission values from three groups, mostly of simple oxides on GaN. A change of insulator within one group's values was 0.63 eV off, against 1.03 eV for predicting no change, but among the metal oxides alone it was hardly better than predicting no change. Barriers for electrons failed the same check (1.6 eV off, no better than no change), and oxynitrides, the interface's own dipole and the other properties are unchecked.", "properties": {"barrier for holes": {"bar": "missed, with an error in a change of 0.63 eV, where 0.5 was allowed and predicting no change gives 1.03", "least_change_taken_as_resolved": "0.65 eV"}}, "failed": {"barrier for electrons": "an error in a change of 1.63 eV, against a bar of 0.50 and 1.60 for predicting no change"}}, "known_limit": "Against 12 measured cases on GaN and SiC, ten of this method's conduction edges were within about 0.8 eV, as often high as low. MgO's was about 3 eV too low, and that of an oxide of Al and Ti 1.5 eV too high. So a change in the barrier for electrons between insulators was no better than predicting none.", "caveats": ["By our own rule, a cell is partly crystallised if its cations' strongest Bragg peak is over half a perfect crystal's. Glassy ones have 0.15 to 0.4 of it, and some lie between.", "The hybrid's gaps of these glasses can miss those of real films by about 2 eV either way. Silica's is 9.9 eV against a measured 8.9 (Afanas'ev and Stesmans, 2000), and MgO's barriers on GaN are 2.3 eV for holes and 0.1 for electrons, against a measured 1.2 and 2.8 (Supardan and colleagues, 2019)."], "percent_of_stacks_with_a_gap": 100.0, "channel_gap_ev": 3.154, "values": {"electron_barrier_ev": 1.062, "hole_barrier_ev": -0.096, "insulator_gap_ev": 4.12, "density_g_cm3": 4.328, "optical_permittivity": 4.485}, "standard_errors_of_sampling": {"electron_barrier_ev": 0.139, "hole_barrier_ev": 0.124, "insulator_gap_ev": 0.142, "density_g_cm3": 0.036, "optical_permittivity": 0.036}, "partly_crystallised_but_counted_with_the_rest": {"stacks": "0 of 10", "cells_of_the_glass": "0 of 6"}, "definitions": "The barrier for holes is the channel's valence edge less the insulator's, and that for electrons is the insulator's conduction edge less the channel's. By our own rule, the glass's valence edge passes over one filled level for every 20 anions, which in oxides usually puts it 0.2 to 0.7 eV under the highest, and with nitrogen can put it further. Its conduction edge passes over up to as many empty levels that are spread over fewer than ten atoms.", "run_times": ["r²SCAN and HSE06 on the channel's crystal in our DFT code (4 atoms): 11 s on 16 vCPUs (Intel Xeon).", "melt, quench and vibrations of the glass with PET-MAD, 6 runs (104 atoms): 1,481 to 5,841 s each on 4 vCPUs (AMD EPYC).", "r²SCAN relaxation of the glass in our DFT code, 6 runs (104 atoms): 100 to 477 s each on 16 vCPUs (AMD EPYC).", "levels of the glass in our DFT code, once with HSE06 and twice with dielectric-dependent PBE0, 6 runs (104 atoms): 223 to 449 s each on 16 vCPUs (AMD EPYC, Intel Xeon).", "melt and quench of the insulator on the channel with PET-MAD, 10 runs (285 atoms): 625 to 1,804 s each on 16 vCPUs (AMD EPYC, Intel Xeon).", "r²SCAN relaxation of the stack in our DFT code, 10 runs (375 atoms): 443 to 846 s each on 16 vCPUs (Intel Xeon)."]}